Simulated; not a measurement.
{"formula": "Sr2Ni4GeP3", "space_group": "P4mm", "property": "Bader charges", "method": {"name": "r²SCAN, with Bader's analysis of the density", "program": "our DFT code", "known_error": "In our tests on over 100 crystals, our DFT code's and VASP's mean charges of an element differed by 0.01 e in the median, and by about 0.3 e at most, in perchlorates, where our DFT code's match a calculation with all the electrons."}, "notes": ["Sites are numbered by element in the order of the structure's list, and are given only where an element's atoms differ by 0.05 e or more.", "A Bader charge is not an oxidation state: in a salt it's usually smaller, and in an alloy it also counts how the atoms share the space.", "Our own script averages the atoms' charges, and gives any maximum of the density on a bond between two like atoms of a non-metal or metalloid to those atoms.", "Electrons between the atoms, as in an electride, count as an atom's unless the density has a maximum there."], "structure": {"cell": {"a": 3.961, "c": 10.782}, "sites": [["Sr", "1a", 0, 0, 0], ["Sr", "1b", 0.5, 0.5, 0.4889], ["Ni", "2c", 0.5, 0, 0.2509], ["Ni", "2c", 0.5, 0, 0.7492], ["Ge", "1a", 0, 0, 0.6352], ["P", "1a", 0, 0, 0.3512], ["P", "1b", 0.5, 0.5, 0.1521], ["P", "1b", 0.5, 0.5, 0.8417]], "relaxed_in": "r²SCAN", "starting_structure": "a calculated one, made by putting other elements into a structure from the Materials Project or the Crystallography Open Database and relaxing it with the learned potential PET-OMat"}, "values": {"mean_charges_e": {"Sr": 1.41, "Ni": -0.01, "Ge": -0.34, "P": -0.81}, "charges_of_unlike_sites_e": {"Sr1": 1.44, "Sr2": 1.38, "Ni1": 0.07, "Ni2": -0.1}, "mean_basin_volumes_Å3": {"Sr": 17.8, "Ni": 12.9, "Ge": 20.1, "P": 20.7}}, "ground_state": {"method": "r²SCAN", "program": "our DFT code", "energy_above_hull_meV_per_atom": 32, "magnetic_order": "none"}, "run_times": {"this_property": ["Our DFT code, r²SCAN single point with Bader charges (10 atoms, 486 k-points): 41 s on 4 vCPUs (AMD EPYC)."]}}